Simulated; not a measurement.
{"subject": "Diffusion of one Mo adatom at an A step (with a square microfacet) of Au(111)", "series": ["Adatoms at an A step (with a square microfacet) of Au(111), in which the adatom changes", "Mo adatoms at an A step (with a square microfacet) of metals' close-packed faces, in which the substrate's metal changes"], "substrate": "The cell has Au₈₀ and one adatom, in 11.60 × 11.96 Å at 90°, and is 24.9 Å high. It was cut from the fcc crystal (a = 4.101 Å in r²SCAN+rVV10), with close-packed rows along x, and its lowest 40 atoms are held. The slab is the vicinal (3 2 2) face, whose straight steps have no kinks and lie only four or five rows apart. The clean slab was relaxed in each semilocal method, also from one random shake, which found nothing lower by over 0.02 eV. No other reconstruction was tried, whatever the real face does.", "method": {"r²SCAN+rVV10": "Plane-wave PAW in the DFT code, with a cutoff of 450 eV (the middle of a smooth one), 3 × 3 k-points centred on Γ, Gaussian smearing of 0.15 eV extrapolated to zero, and a dipole correction. Spin is collinear, with a free moment. Each site and saddle is converged to 0.03 eV/Å on DFT's own forces, and each saddle's DFT curvature along its path is negative or nearly zero, unless a doubt says otherwise. Forces had an SCF tolerance of 1e-6 eV an atom, which is looser than the default. Each energy had the default, and the program's search for lower electronic states.", "PBEsol": "Converged in the same way at its own lattice constant (-0.4%), with a cutoff of 420 eV. r²SCAN+rVV10's points didn't give its barriers, so it had a search of its own, from those paths.", "RPBE": "Converged in the same way at its own lattice constant (+2.4%), with a cutoff of 420 eV. r²SCAN+rVV10's points didn't give its barriers, so it had a search of its own, from those paths.", "search": "The learned potential PET-MAD-S v1.6.0 and then PET-OMat-S v1.0.0, corrected to this case's 46 r²SCAN+rVV10 points, proposed the structures. From 18 unlike places it found 6 sites and traced 7 paths between sites, and 3 exchanges with one surface atom, of which DFT followed the lowest if it came within about 0.6 eV of the hops. Every energy here is DFT's, but which sites a saddle joins, and the stability of each point in other directions, rest on that corrected potential.", "left_out": "The energies have no zero-point or thermal part, and no spin–orbit coupling. The cell is neutral, and the surface has no defects but those named."}, "known_errors": ["Against 5 measured barriers along steps, r²SCAN+rVV10's median error is 35% (0.27 eV), and against 10 measured Ehrlich–Schwoebel barriers it is 0.15 eV (120% of their mean size), with 0.68 eV the worst. PBEsol's are 39% and 136%, and RPBE's 30% and 98%. Always guessing the median measured value would err by 18% and 0.05 eV (44%), so both miss our marks. It was noticed afterwards that one measured descent probably counts from a trap at the step's brink. Counted so, r²SCAN+rVV10's median error falls to 0.10 eV (85%), which still misses. Real steps have kinks, at which descent can be easier. On flat faces, mostly of metals, r²SCAN+rVV10's barriers have a median error of 26% against 87 measurements, which misses our mark of 20%.", "Against 26 measured adsorption energies of metal atoms, nearly all on metals, r²SCAN+rVV10's median error is 26% (0.53 eV; always guessing the measured median gives 15%), and it binds too strongly in 21. That misses our mark of 10%.", "A harder search from other starts, begun on another potential, was made for 7 random cases of this sort (1 slower one had not ended, and may do worse). It changed none of 27 barriers by over 0.03 eV, and 1 more had a value in only one of the searches. Rearranged structures are only met by chance, and it met one over 0.1 eV below the usual search's lowest in none of those cases.", "In 4 random cases at steps, one more layer with a finer k-mesh and more vacuum changed barriers by a mean of 0.02 eV (4% of their mean size) and at most 0.05 eV, and adsorption energies by a mean of 0.01 eV (1% or less of their mean size) and at most 0.01 eV. It changed one case's Ehrlich–Schwoebel barriers by more, from +0.09 to -0.06 eV by a hop, and from -0.07 to -0.16 by exchange. Wider terraces weren't tried. "], "meanings": "An adsorption energy is from the clean slab and the free atom, and is negative where the atom binds. The terrace's hop runs along the step, between the first and second rows behind the edge's own, though here its highest saddle lies between the second and the third in r²SCAN+rVV10, PBEsol and RPBE. A barrier for descending counts from the lowest site at the brink, or from the terrace's if the brink has none. An Ehrlich–Schwoebel barrier is the descent's saddle less that of the terrace's hop. In an exchange the adatom takes the place of an atom of the edge, and pushes it out to the step's foot. Exchange on the terrace and along the foot isn't covered, though on some (100) faces it is the terrace's easier move.", "doubts": ["Some of these results are doubtful; see the notes after them."], "energies_eV": {"barrier for hopping on the terrace": {"r²SCAN+rVV10": 0.075, "PBEsol": 0.104, "RPBE": 0.111}, "barrier for hopping along the step's foot": {"r²SCAN+rVV10": 0.48, "PBEsol": 0.645, "RPBE": 0.503}, "barrier for descending by a hop": {"r²SCAN+rVV10": 0.388, "PBEsol": 0.553, "RPBE": 0.423}, "Ehrlich–Schwoebel barrier, by a hop": {"r²SCAN+rVV10": 0.326, "PBEsol": 0.388, "RPBE": 0.269}, "barrier for descending by exchange": {"r²SCAN+rVV10": 0.027, "PBEsol": 0.006, "RPBE": 0.001}, "Ehrlich–Schwoebel barrier, by exchange": {"r²SCAN+rVV10": -0.035, "PBEsol": -0.16, "RPBE": -0.154}, "energy at the step's foot, from the terrace": {"r²SCAN+rVV10": -0.968, "PBEsol": -1.16, "RPBE": -0.839}, "adsorption energy at the step's foot": {"r²SCAN+rVV10": -3.487, "PBEsol": -4.038, "RPBE": -2.887}, "adsorption energy in the rearranged structure": {"r²SCAN+rVV10": -4.517}}, "agreement_between_methods": ["The barrier for hopping along the step's foot spans 0.165 eV among these 3 methods, or 30% of their mean size.", "The adsorption energy at the step's foot spans 1.151 eV among these 3 methods, or 33% of their mean size.", "Of descent by a hop and descent by exchange, descent by exchange is lower in r²SCAN+rVV10, PBEsol and RPBE.", "They agree on the sign of each energy that more than one of them gives."], "rates_per_second": {"about": "At 25, 100, 250 and 400 °C, for crossing one copy of that saddle from the site that its barrier counts from, by transition-state theory with no tunnelling or recrossing. Every method takes r²SCAN+rVV10's prefactors, which treat the adatom alone, on a held slab, as a quantum harmonic oscillator. The prefactors haven't been checked against measurements, and an error of 0.1 eV in a barrier changes a rate 49-fold at 25 °C and 5.6-fold at 400 °C.", "hopping on the terrace": {"prefactor": "1.3e12, 1.3e12, 1.3e12, 1.3e12 (from vibrations of 1.3, 2.8 and 4.2 THz at the site, and 2.7 and 4.1 THz across the saddle)", "note": "The barrier is under 3 kT from 25 °C in r²SCAN+rVV10, and from 250 °C in PBEsol and RPBE. The motion is then no longer by separate hops, and the rate is only a scale.", "r²SCAN+rVV10": "7.2e10, 1.3e11, 2.5e11, 3.7e11", "PBEsol": "2.3e10, 5.3e10, 1.3e11, 2.2e11", "RPBE": "1.8e10, 4.2e10, 1.1e11, 2.0e11", "fastest_over_slowest": "4.1, 3.1, 2.2, 1.9"}, "hopping along the step's foot": {"prefactor": "3.5e12, 3.5e12, 3.5e12, 3.5e12 (from vibrations of 3.2, 3.5 and 4.0 THz at the site, and 3.0 and 4.3 THz across the saddle)", "r²SCAN+rVV10": "2.7e4, 1.2e6, 8.3e7, 8.9e8", "PBEsol": "4.4e1, 6.8e3, 2.1e6, 5.2e7", "RPBE": "1.1e4, 5.7e5, 5.0e7, 6.0e8", "fastest_over_slowest": "6.2e2, 1.7e2, 39, 17"}, "descending by a hop": {"prefactor": "1.8e12, 1.8e12, 1.8e12, 1.8e12 (from vibrations of 2.1, 2.4 and 4.1 THz at the site, and 3.0 and 3.9 THz across the saddle)", "r²SCAN+rVV10": "5.0e5, 1.0e7, 3.3e8, 2.2e9", "PBEsol": "8.1e2, 6.1e4, 8.5e6, 1.3e8", "RPBE": "1.3e5, 3.5e6, 1.5e8, 1.2e9", "fastest_over_slowest": "6.2e2, 1.7e2, 39, 17"}, "descending by exchange": {"prefactor": "1.3e12, 1.3e12, 1.3e12, 1.3e12 (assumed to be that for hopping on the terrace, so these rates may be tenfold off or more)", "note": "The barrier is under 3 kT from 25 °C in r²SCAN+rVV10, PBEsol and RPBE. The motion is then no longer by separate hops, and the rate is only a scale.", "r²SCAN+rVV10": "4.7e11, 5.8e11, 7.3e11, 8.4e11", "PBEsol": "1.1e12, 1.1e12, 1.2e12, 1.2e12", "RPBE": "1.3e12, 1.3e12, 1.3e12, 1.3e12", "fastest_over_slowest": "2.8, 2.2, 1.8, 1.6"}}, "sites_and_saddles_in_r²SCAN+rVV10": {"terrace site": {"nearest_neighbours_A": "2 Au at 2.69, 1 Au at 2.98, 1 Au at 3.00", "distance_beyond_the_edge's_row_A": -4.82, "height_over_the_edge's_row_A": 2.22, "most_displaced_atom_of_the_slab": "Au, by 0.21 Å", "adatom's_Bader_charge_e": 0.72, "adatom's_Hirshfeld_moment_muB": 4.19, "cell's_moment_muB": 4.49, "change_in_the_work_function_eV": -0.62, "atoms_around_the_adatom_A": "Mo 0.00 0.00 0.00; Au 1.59 -0.44 -2.13; Au -1.59 -0.44 -2.13; Au 0.00 -2.66 -1.34; Au 0.00 1.93 -2.30; Au 2.93 1.99 -2.45; Au -2.93 1.99 -2.45; Au 2.94 -2.79 -1.50; Au -2.94 -2.79 -1.50"}, "saddle on the terrace": {"energy_over_the_terrace_site_eV": 0.075, "nearest_neighbours_A": "2 Au at 2.69, 1 Au at 2.96", "distance_beyond_the_edge's_row_A": -5.82, "height_over_the_edge's_row_A": 2.24, "most_displaced_atom_of_the_slab": "Au, by 0.22 Å", "adatom's_Bader_charge_e": 0.7, "adatom's_Hirshfeld_moment_muB": 4.26, "cell's_moment_muB": 4.53, "change_in_the_work_function_eV": -0.59, "adatom's_rough_share_of_the_motion_along_the_path": 0.86, "atoms_around_the_adatom_A": "Mo 0.00 0.00 0.00; Au 0.62 1.03 -2.40; Au -1.00 -1.58 -1.93; Au 1.96 -1.39 -1.72; Au -2.29 0.91 -2.15; Au 0.54 -3.80 -1.30"}, "site at the brink": {"energy_over_the_terrace_site_eV": 0.012, "nearest_neighbours_A": "1 Au at 2.69, 2 Au at 2.73", "distance_beyond_the_edge's_row_A": -1.31, "height_over_the_edge's_row_A": 2.17, "most_displaced_atom_of_the_slab": "Au, by 0.24 Å", "adatom's_Bader_charge_e": 0.69, "adatom's_Hirshfeld_moment_muB": 4.19, "cell's_moment_muB": 4.49, "change_in_the_work_function_eV": -0.73, "atoms_around_the_adatom_A": "Mo 0.00 0.00 0.00; Au 0.00 -1.95 -1.85; Au 1.51 0.69 -2.17; Au -1.51 0.69 -2.17; Au -2.89 -1.72 -1.84; Au 2.89 -1.72 -1.84; Au 0.00 3.02 -2.66"}, "saddle of the descent by a hop": {"energy_over_the_terrace_site_eV": 0.4, "nearest_neighbours_A": "2 Au at 2.66", "distance_beyond_the_edge's_row_A": 1.09, "height_over_the_edge's_row_A": 1.87, "most_displaced_atom_of_the_slab": "Au, by 0.16 Å", "adatom's_Bader_charge_e": 0.61, "adatom's_Hirshfeld_moment_muB": 4.49, "cell's_moment_muB": 4.77, "change_in_the_work_function_eV": -0.71, "adatom's_rough_share_of_the_motion_along_the_path": 0.95, "atoms_around_the_adatom_A": "Mo 0.00 0.00 0.00; Au 1.60 0.65 -2.02; Au -1.60 0.65 -2.02; Au 0.00 3.01 -2.34; Au -1.45 -1.75 -3.67; Au 1.45 -1.75 -3.67"}, "saddle of the descent by exchange": {"energy_over_the_terrace_site_eV": 0.039, "nearest_neighbours_A": "1 Au at 2.60, 1 Au at 2.65, 1 Au at 2.87, 1 Au at 2.92", "distance_beyond_the_edge's_row_A": -0.71, "height_over_the_edge's_row_A": 1.76, "most_displaced_atom_of_the_slab": "Au, by 0.94 Å, with its neighbours 1 Mo at 2.60, 1 Au at 2.68, 1 Au at 2.71, 1 Au at 2.77 Å", "adatom's_Bader_charge_e": 0.77, "adatom's_Hirshfeld_moment_muB": 3.84, "cell's_moment_muB": 4.19, "change_in_the_work_function_eV": -0.52, "adatom's_rough_share_of_the_motion_along_the_path": 0.29, "atoms_around_the_adatom_A": "Mo 0.00 0.00 0.00; Au 1.06 -1.84 -1.50; Au -0.96 1.49 -1.97; Au -2.26 -0.97 -1.48; Au 1.94 1.24 -1.79; Au 3.65 -1.03 -1.50; Au -0.79 -1.11 -3.85"}, "site at the step's foot": {"energy_over_the_terrace_site_eV": -0.968, "nearest_neighbours_A": "2 Au at 2.73, 2 Au at 2.79, 1 Au at 2.87", "distance_beyond_the_edge's_row_A": 2.43, "height_over_the_edge's_row_A": -0.03, "most_displaced_atom_of_the_slab": "Au, by 0.21 Å", "adatom's_Bader_charge_e": 0.85, "adatom's_Hirshfeld_moment_muB": 3.65, "cell's_moment_muB": 3.94, "change_in_the_work_function_eV": -0.29, "atoms_around_the_adatom_A": "Mo 0.00 0.00 0.00; Au 1.57 -0.09 -2.23; Au -1.57 -0.09 -2.23; Au -1.47 2.34 -0.35; Au 1.47 2.34 -0.35; Au 0.00 -2.42 -1.55; Au 0.00 2.32 -2.80; Au -2.92 -2.49 -1.66; Au 2.92 -2.49 -1.67"}, "saddle along the step's foot": {"energy_over_the_terrace_site_eV": -0.488, "nearest_neighbours_A": "1 Au at 2.64, 1 Au at 2.81, 2 Au at 2.90", "distance_beyond_the_edge's_row_A": 3.01, "height_over_the_edge's_row_A": -0.02, "most_displaced_atom_of_the_slab": "Au, by 0.40 Å", "adatom's_Bader_charge_e": 0.79, "adatom's_Hirshfeld_moment_muB": 3.97, "cell's_moment_muB": 4.25, "change_in_the_work_function_eV": -0.36, "adatom's_rough_share_of_the_motion_along_the_path": 0.85, "atoms_around_the_adatom_A": "Mo 0.00 0.00 0.00; Au 0.00 0.50 -2.59; Au 0.00 2.77 -0.47; Au -1.44 -1.91 -1.65; Au 1.44 -1.91 -1.65; Au -2.90 0.45 -2.13; Au 2.90 0.45 -2.13; Au 2.87 2.84 -0.54; Au -2.87 2.84 -0.54"}, "rearranged structure": {"energy_over_the_terrace_site_eV": -1.998, "nearest_neighbours_A": "1 Au at 2.66, 2 Au at 2.83, 1 Au at 2.85, 2 Au at 2.86, 1 Au at 2.87, 2 Au at 2.91, 1 Au at 3.02, 1 Au at 3.05", "distance_beyond_the_edge's_row_A": 2.07, "height_over_the_edge's_row_A": -2.25, "most_displaced_atom_of_the_slab": "Au, by 2.48 Å, with its neighbours 1 Mo at 2.66, 2 Au at 2.75, 1 Au at 2.82, 1 Au at 2.87 Å", "adatom's_Bader_charge_e": 1.1, "adatom's_Hirshfeld_moment_muB": 2.41, "cell's_moment_muB": 2.83, "change_in_the_work_function_eV": -0.06, "atoms_around_the_adatom_A": "Mo 0.00 0.00 0.00; Au -1.47 0.06 2.22; Au 1.39 -2.39 0.59; Au 2.82 -0.01 0.23; Au 1.39 2.42 -0.56; Au -0.06 -2.09 -1.95; Au 1.40 0.33 -2.47; Au -1.48 -2.36 0.68; Au -1.49 2.43 -0.56; Au -1.49 0.33 -2.48; Au 0.00 2.36 1.89; Au -3.05 -0.05 -0.02; Au 2.85 -2.08 -1.97; Au -0.05 2.83 -2.98; Au -2.96 -2.12 -1.99; Au 2.88 2.41 1.81"}}, "clean_surface": {"work_function_eV": {"r²SCAN+rVV10": 5.18, "PBEsol": 5.22, "RPBE": 4.96}}, "free_atom": {"moment_muB": {"r²SCAN+rVV10": 6.0, "PBEsol": 6.0, "RPBE": 6.0}}, "notes_on_the_results": {"doubts": ["The search met a structure in which the atom has gone beneath the surface, or displaced or reacted with its atoms, and which is 1.03 eV lower in r²SCAN+rVV10, 1.49 eV lower in PBEsol and 0.88 eV lower in RPBE. So any barriers are those of a metastable adatom, and the barrier to that structure, which wasn't calculated, may be lower."]}, "run_times": ["r²SCAN+rVV10 relaxation of a bulk metal in the DFT code (1 atoms): 8 s on 8 vCPUs (AMD EPYC).", "r²SCAN+rVV10 relaxation of a clean slab (80 atoms): 955 s on 16 vCPUs (Intel Xeon).", "search for sites and paths on the learned potential PET-MAD-S v1.6.0 (81 atoms): 639 s on 8 vCPUs (AMD EPYC).", "r²SCAN+rVV10 single points that steer the search in the DFT code, 16 runs (81 atoms): 132 to 537 s each on 16 vCPUs (AMD EPYC, AMD EPYC 9755, Intel Xeon, Intel Xeon 6975P-C, Intel Xeon Platinum 8488C).", "search for sites and paths on the learned potential PET-OMat-S v1.0.0, corrected to the DFT points so far, 11 runs (81 atoms): 213 to 639 s each on 8 vCPUs (AMD EPYC, Intel Xeon).", "r²SCAN+rVV10 points that settle a minimum, and its search for lower states, in the DFT code, 5 runs (81 atoms): 442 to 1,335 s each on 16 vCPUs (AMD EPYC, Intel Xeon).", "r²SCAN+rVV10 points that settle a saddle, and its search for lower states, in the DFT code, 4 runs (81 atoms): 739 to 927 s each on 16 vCPUs (AMD EPYC, Intel Xeon).", "r²SCAN+rVV10 single point of a clean slab, with the search for lower states, in the DFT code (80 atoms): 1,278 s on 16 vCPUs (Intel Xeon).", "r²SCAN+rVV10 states of a free atom in the DFT code (1 atoms): 25 s on 8 vCPUs (AMD EPYC).", "r²SCAN+rVV10 single points for the adatom's vibrations in the DFT code, 6 runs (81 atoms): 751 to 1,479 s each on 16 vCPUs (AMD EPYC, AMD EPYC 9755, Intel Xeon, Intel Xeon 6975P-C).", "PBEsol relaxation of a bulk metal in the DFT code (1 atoms): 7 s on 8 vCPUs (AMD EPYC).", "PBEsol relaxation of a clean slab, 2 runs (80 atoms): 139 to 552 s each on 16 vCPUs (Intel Xeon).", "PBEsol single point of a clean slab, with the search for lower states, in the DFT code (80 atoms): 407 s on 16 vCPUs (AMD EPYC).", "PBEsol states of a free atom in the DFT code (1 atoms): 10 s on 8 vCPUs (AMD EPYC).", "PBEsol points that settle a minimum, and its search for lower states, in the DFT code, 5 runs (81 atoms): 341 to 1,203 s each on 16 vCPUs (AMD EPYC, Intel Xeon).", "PBEsol points that settle a saddle, and its search for lower states, in the DFT code, 4 runs (81 atoms): 520 to 777 s each on 16 vCPUs (AMD EPYC).", "PBEsol single points that steer the search in the DFT code, 6 runs (81 atoms): 192 to 456 s each on 16 vCPUs (AMD EPYC 9755).", "RPBE relaxation of a bulk metal in the DFT code (1 atoms): 7 s on 8 vCPUs (AMD EPYC).", "RPBE relaxation of a clean slab, 2 runs (80 atoms): 68 to 495 s each on 16 vCPUs (AMD EPYC, Intel Xeon).", "RPBE single point of a clean slab, with the search for lower states, in the DFT code (80 atoms): 672 s on 16 vCPUs (Intel Xeon).", "RPBE states of a free atom in the DFT code (1 atoms): 9 s on 8 vCPUs (AMD EPYC).", "RPBE points that settle a minimum, and its search for lower states, in the DFT code, 5 runs (81 atoms): 526 to 1,811 s each on 16 vCPUs (AMD EPYC, Intel Xeon).", "RPBE points that settle a saddle, and its search for lower states, in the DFT code, 4 runs (81 atoms): 535 to 1,858 s each on 16 vCPUs (AMD EPYC, Intel Xeon).", "RPBE single points that steer the search in the DFT code, 7 runs (81 atoms): 100 to 425 s each on 16 vCPUs (AMD EPYC, AMD EPYC 9755, Intel Xeon, Intel Xeon 6975P-C)."]}